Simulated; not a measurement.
{"formula": "La2NiPd3Al2", "space_group": "P3m1", "property": "optical response and colour of a metal", "method": {"name": "r²SCAN", "program": "dft", "known_error": "In our tests on 21 metals, its reflectance near 633 nm missed the measured one by 4 percentage points in the median, but by 19 to 28 in copper, TiN and AuAl₂, and in an earlier test by 38 in VN."}, "notes": ["The spectrum is that of independent particles, without local fields or spin–orbit coupling. The free electrons' damping isn't calculated, but taken as 0.1 eV. The transitions between bands are smeared by 0.1 eV, and their lifetimes, which would smooth peaks and dips, are left out.", "A reflectance is a flat surface's at normal incidence, and the colour is that of its mirror reflection in daylight. They and ε are means over polarisations. The film is free-standing and has that mean ε, and the sunlight is AM1.5G. The sphere is far smaller than the wavelength, and a value for a range is a mean over photon energy. The dip is the lowest clear local minimum from 390 to 750 nm, and its place is only rough.", "r²SCAN misplaces the f levels of La, so the transitions from or to them are unreliable.", "The lowest plasmon is taken as the first energy at which ε₁ rises through zero with an ε₂ under 2, or under 5 if that zero is sharp. The strongest peak of energy loss can lie far higher. Over 8 eV ε₁ often grazes zero, so the plasmon can be many eV wide, and another zero could have counted. Its energy hasn't been tested against measurement."], "structure": {"cell": {"a": 4.356, "c": 9.878}, "sites": [["La", "1a", 0, 0, 0], ["La", "1b", "1/3", "2/3", 0.4868], ["Ni", "1a", 0, 0, 0.2935], ["Pd", "1a", 0, 0, 0.6805], ["Pd", "1b", "1/3", "2/3", 0.1857], ["Pd", "1b", "1/3", "2/3", 0.8087], ["Al", "1c", "2/3", "1/3", 0.2507], ["Al", "1c", "2/3", "1/3", 0.7437]], "relaxed_in": "r²SCAN", "starting_structure": "a calculated one from the Open Quantum Materials Database"}, "values": {"unscreened_plasma_energy_of_free_electrons_eV": 4.62, "least_unscreened_plasma_energy_over_polarisations_eV": 3.49, "polarisation_of_plasmon_and_onset": "across c", "lowest_plasmon_eV": 12.17, "interband_onset_eV": null, "reflectance_percent": {"450 nm": 43, "550 nm": 52, "633 nm": 50, "650 nm": 50}, "permittivity_at_633_nm": {"ε1": -1.5, "ε2": 13}, "dip_in_reflectance": {"wavelength_nm": 480, "reflectance_percent": 41}, "interband_ε2": {"0.5 eV": 82, "0.75 eV": 42, "1 eV": 25, "1.25 eV": 14, "1.5 eV": 12, "2 eV": 13, "3 eV": 10, "5 eV": 6.1}, "plasmonic_quality_−ε1/ε2_at_633_nm": 0.12, "colour_CIELAB": {"L*": 76, "a*": -2, "b*": 8, "C*": 8}, "sunlight_absorbed_by_an_opaque_piece_percent": 40, "daylight_through_a_10_nm_film_percent": 35, "width_of_hyperbolic_range_eV": 0.0, "absorption_of_a_small_sphere_in_water_um2_per_um3": {"400 to 700 nm": 22, "700 to 1350 nm": 7.1}, "mean_interband_ε2_from_800_to_2500_nm": 31}, "ground_state": {"method": "r²SCAN", "program": "dft", "energy_above_hull_meV_per_atom": 46, "magnetic_order": "none"}, "notes_on_the_results": {"notes": ["The free electrons' plasma energy is 4.62 eV (5.1 across c and 3.5 along c). The plasmon is given for light polarised across c, where the crystal conducts best. With the transitions between bands, the lowest plasmon lies at 12.17 eV, where that polarisation's ε₁ rises through zero and ε₂, with the free electrons' part, is 1.1. By axis, the lowest plasmons are: none under 8 eV across c and 6.21 eV (a zero at 1.34 eV is too damped) along c.", "For light polarised across c, the ε₂ of the transitions between bands is already over 1 at 0.3 eV, the lowest energy that is looked at, so no onset is given. A clear window, in which it stays under 1 just above the plasmon, is looked for only where the plasmon lies under 5 eV.", "At 633 nm, by axis, ε is −3.2 + 12i across c and 1.7 + 14i along c. Depending on the polarisation, it reflects 51% across c and 46% along c, a contrast of 5 points.", "The absorption of a small sphere of it in water has no strong, clear peak between 0.5 and 5 eV, but rises to 71 μm² per μm³ by 5 eV. The sphere's plasmon needs ε₁ near −3.5 and a small ε₂.", "From 2.34 eV to 3.52 eV, ε₁ is negative for one polarisation and positive for another, and that is the widest of several such stretches. But to count as hyperbolic it has to be larger in size than ε₂ in both, and no such range is 0.05 eV wide. Within that stretch it comes nearest at 2.52 eV, where ε is −2.0 + 8.9i across c and 2.0 + 9.4i along c."]}, "run_times": {"this_property": ["r²SCAN single point with independent-particle optics (8 atoms, 450 k-points, 143 bands, k·p interpolation between the k-points): 2.0 min on 4 vCPUs (AMD EPYC)."]}}